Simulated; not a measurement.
{"formula": "Ti2NbMo", "space_group": "Cmcm", "property": "orbital make-up of the electronic states", "method": {"name": "r²SCAN, with Löwdin's projections of the states", "program": "our DFT code", "known_error": "In our tests on 61 crystals, our DFT code and VASP agreed within 0.05 eV on a centre and 1 point on a share nine times in ten, but another choice of orbitals often changes a share by 10 to 60% of itself, and typically moves a centre by 0.1 eV, or by 0.3 for an early metal's d and 0.7 for a metal's p."}, "notes": ["Our DFT code projects the states on free atoms' orbitals, made orthogonal by Löwdin's method, and our own script averages over energy, so counts and shares are approximate.", "A shell's centre is the mean energy of the middle 80% of its filled states, over all its element's atoms, and its marks are the means around their 10% and 90% points. Its count includes its share of the bonds, so a formally empty shell has one too.", "Energies are from the Fermi level, and states are counted down to −17 eV. A shell may have gaps between its marks, so its centre is a mean and needn't be a level. Weight in a distant band can pull a mark far out, and the centre too.", "Densities of states are of both spins, and are converged to about 5%, except beside narrow peaks and in dips. Those at the Fermi level are averaged over about 0.1 eV, so beside a steep edge they take in its tail.", "The rest of the states lies in shells that aren't named, such as most elements' outer s, or in no orbital, as between the atoms. Most metals' empty p shells aren't projected on, so their neighbours' counts and shares take in part of that weight."], "structure": {"cell": {"a": 8.969, "b": 9.398, "c": 3.177}, "sites": [["Ti", "8g", 0.2338, 0.1268, 0.25], ["Nb", "4c", 0, 0.373, 0.25], ["Mo", "4c", 0, 0.8772, 0.25]], "relaxed_in": "r²SCAN", "starting_structure": "a calculated one from the Alexandria database"}, "values": {"filled_shells": {"Ti 3d": {"electrons_per_atom": 2.8, "centre_eV": -1.39, "lower_mark_eV": -3.0, "upper_mark_eV": -0.3}, "Nb 4d": {"electrons_per_atom": 4.4, "centre_eV": -1.67, "lower_mark_eV": -3.2, "upper_mark_eV": -0.4}, "Mo 4d": {"electrons_per_atom": 5.4, "centre_eV": -1.96, "lower_mark_eV": -3.4, "upper_mark_eV": -0.6}}, "states_at_the_fermi_level_per_eV_per_atom": 1.15, "mean_states_per_eV_per_atom_in_ranges_from_the_fermi_level": {"−1.5 to 0 eV": 1.41, "−0.3 to 0 eV": 1.11, "0 to 0.3 eV": 1.31, "0 to 1.5 eV": 0.84}, "shares_at_the_fermi_level_percent": {"Ti 3d": 54, "Nb 4d": 20, "Mo 4d": 11, "the rest": 15}, "states_at_the_fermi_level_per_eV_per_atom_of_its_element": {"Ti 3d": 1.24, "Nb 4d": 0.9, "Mo 4d": 0.53}}, "ground_state": {"method": "r²SCAN", "program": "our DFT code", "energy_above_hull_meV_per_atom": 41, "magnetic_order": "none"}, "notes_on_the_results": {"notes": ["Within 1.5 eV of the Fermi level the density of states, per eV and atom and averaged over about 0.1 eV, is highest (1.66) at −0.80 eV. It stays above half of that from −1.83 to +0.72 eV, which reaches beyond those 1.5 eV. Within 1.5 eV of the Fermi level it is lowest (0.42) at +1.15 eV."]}, "run_times": {"this_property": ["Our DFT code, r²SCAN single point with density of states (8 atoms, 396 k-points, 2,100-point k-mesh for the density of states): 40 s on 16 vCPUs (Intel Xeon)."]}}